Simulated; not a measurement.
{"formula": "ZrVIr", "space_group": "Imma", "property": "relaxed structure and formation energy", "method": {"name": "r²SCAN", "program": "dft", "known_error": "On alloys and other crystals with few anions or none in our tests, it missed measured formation enthalpies by 0.05 eV per atom and volumes by 1.5% on average. Its competing phases and elements may have used one too. Put on one zero, their energies agreed within 0.13 meV per atom in nine of ten, but about one magnetic run in fifty ended in another state."}, "notes": ["A learned potential took the relaxation's first steps, and DFT finished it. No distortion of lower symmetry was looked for, except any that an order of spins or orbitals brings, so the crystal may be unstable against one.", "The values with spin–orbit coupling rest on a further run, with no atom moved. All the others leave it out.", "The hull is built from a list of measured and predicted phases of these elements, in the same method. Most of those were relaxed by a learned potential and then loosely by DFT, which in a few left the potential's cell as it was.", "In our tests the cohesive energies of 22 transition metals missed by 0.4 eV per atom on average, and a compound carries its elements' errors in proportion.", "The states at the Fermi level are averaged over about 0.1 eV.", "The formation energy is relative to ω-Zr (lower in r²SCAN than its usual form), bcc V and fcc Ir.", "Our list of phases has no other structure of this formula, so none was compared."], "structure": {"cell": {"a": 4.991, "b": 5.457, "c": 7.23}, "sites": [["Zr", "4e", 0, 0.25, 0.6231], ["V", "4c", 0.25, 0.25, 0.25], ["Ir", "4a", 0, 0, 0]], "relaxed_in": "r²SCAN", "before_relaxation": {"source": "a calculated one from the Alexandria database", "space_group": "Imma", "cell": {"a": 5.01, "b": 5.47, "c": 7.299}, "sites": [["Zr", "4e", 0, 0.25, 0.6228], ["V", "4c", 0.25, 0.25, 0.25], ["Ir", "4a", 0, 0, 0]]}}, "values": {"formation_energy_eV_per_atom": -0.748, "energy_above_hull_meV_per_atom": 0, "cohesive_energy_eV_per_atom": 6.58, "band_gap_eV": 0.0, "states_at_fermi_level_per_eV_per_atom": 0.63, "unenhanced_sommerfeld_coefficient_mJ_per_K2_per_mol_of_atoms": 1.49, "density_g_per_cm3": 11.28, "volume_Å3_per_atom": 16.41, "magnetic_order": "none", "formation_energy_with_spin_orbit_eV_per_atom": -0.757, "band_gap_with_spin_orbit_eV": 0.0, "states_at_fermi_level_with_spin_orbit_per_eV_per_atom": 0.62, "dimensions_of_bonding": 3, "is_polar": false, "nearest_neighbours_Å": {"V–V": 2.5, "V–Ir": 2.59, "Zr–V": 2.97}, "neighbours": {"Zr": "6 V (2 at 2.97 and 4 at 3.14 Å), 6 Ir (4 at 2.98 and 2 at 3.05 Å) and 4 Zr (2 at 3.10 and 2 at 3.26 Å)", "V": "2 V at 2.50 Å, 4 Ir at 2.59 Å and 6 Zr (2 at 2.97 and 4 at 3.14 Å) [icosahedron]", "Ir": "4 V at 2.59 Å, 2 Ir at 2.73 Å and 6 Zr (4 at 2.98 and 2 at 3.05 Å) [icosahedron]"}, "lowest_mixture_of_other_formulas": [{"formula": "V3Ir", "space_group": "Pm-3n", "share_of_atoms": 0.444, "formation_energy_eV_per_atom": -0.563, "structure_is_from": "the Materials Project"}, {"formula": "Zr5Ir3", "space_group": "P6_122", "share_of_atoms": 0.444, "formation_energy_eV_per_atom": -0.825, "structure_is_from": "the Materials Project"}, {"formula": "ZrIr", "space_group": "Cmcm", "share_of_atoms": 0.111, "formation_energy_eV_per_atom": -0.972, "structure_is_from": "the Materials Project"}], "energy_above_that_mixture_meV_per_atom": -23}, "notes_on_the_results": {"notes": ["The relaxed crystal is itself among the listed phases, one from Alexandria.", "No lower state came from starting with parallel or opposed spins."]}, "run_times": {"relaxation_and_ground_state": ["The learned potential PET-OMat, first guess at the structure, which DFT may not use (6 atoms): 8 s on 4 vCPUs (AMD EPYC).", "r²SCAN single point, 10 runs: from 8 s (6 atoms, 7×7×7 k-mesh, light settings) to 40 s (12 atoms, 192 k-points, spin-polarised, light settings) on 4 vCPUs (AMD EPYC), summing to 3.2 min.", "r²SCAN single point, 2 runs (12 atoms, 192 k-points, spin-polarised, light settings): 15 to 22 s each on 16 vCPUs (AMD EPYC).", "r²SCAN relaxation (6 atoms, 384 k-points, 6 steps): 18 s on 4 vCPUs (AMD EPYC).", "r²SCAN single point with band energies (6 atoms, 8×8×8 k-mesh, bands at 348 k-points): 10 s on 16 vCPUs (AMD EPYC).", "r²SCAN single point with density of states (6 atoms, 192 k-points, 1,536-point k-mesh for the density of states): 18 s on 4 vCPUs (AMD EPYC).", "r²SCAN+SOC single point with density of states (6 atoms, 192 k-points, 1,536-point k-mesh for the density of states): 18 s on 16 vCPUs (AMD EPYC).", "Together these used 33 vCPU-minutes."]}}